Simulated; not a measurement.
{"formula": "La2MnCuN", "space_group": "P4/mmm", "property": "electric field gradients and quadrupole couplings", "method": {"name": "r²SCAN", "program": "dft", "known_error": "In our tests on 74 crystals, none a known magnet or with a U, 83 quadrupole couplings lay typically 10% from the measured ones, but small ones can be far off, and in four salts with nearly degenerate d orbitals Fe's Mössbauer splittings were mostly 1.6 to 3 times too large."}, "notes": ["The gradients are for atoms at rest. Vzz is the tensor's principal value of largest size. A coupling is the size of eQVzz/h, for the isotope's tabulated quadrupole moment Q (Stone, IAEA, INDC(NDS)-0833, 2021).", "The gradients are those of the magnetic state, whose order, uneven filling of the orbitals or slight distortion can give a site a gradient or an asymmetry that the structure's symmetry forbids. Where it makes a site's atoms differ, the largest is given. An NQR line leaves out the hyperfine field of that order, which would split it.", "The remaining notes are on the crystal's structure and ground state.", "r²SCAN can give a metal moments that are too large, or that the real one lacks, and can choose the wrong order."], "caution": "Some of these results are doubtful; see the notes after them.", "structure": {"cell": {"a": 5.235, "c": 3.777}, "sites": [["La", "2e", 0, 0.5, 0.5], ["Mn", "1a", 0, 0, 0], ["Cu", "1c", 0.5, 0.5, 0], ["N", "1b", 0, 0, 0.5]], "relaxed_in": "r²SCAN", "starting_structure": "a calculated one from the Alexandria database"}, "values": {"sites": {"La": {"Vzz_1e21_V_per_m2": -23.8, "asymmetry": 0.02, "isotope": "139La", "quadrupole_coupling_size_MHz": 118, "highest_NQR_line_MHz": 25.4}, "Mn": {"Vzz_1e21_V_per_m2": -16.2, "asymmetry": 0.0, "isotope": "55Mn", "quadrupole_coupling_size_MHz": 129, "highest_NQR_line_MHz": 38.8}, "Cu": {"Vzz_1e21_V_per_m2": 1.31, "asymmetry": 0.0, "Vzz_axis": "along c", "isotope": "63Cu", "quadrupole_coupling_size_MHz": 6.95, "highest_NQR_line_MHz": 3.48}, "N": {"Vzz_1e21_V_per_m2": -0.2, "asymmetry": 0.0, "isotope": "14N", "quadrupole_coupling_size_MHz": 0.101, "highest_NQR_line_MHz": 0.075}}}, "ground_state": {"method": "r²SCAN", "program": "dft", "energy_above_hull_meV_per_atom": 50, "magnetic_order": "antiferromagnetic"}, "notes_on_the_results": {"notes": ["By Löwdin's projections, Cu's d orbitals hold 9.73 electrons, and dxy + dx²−y² − (dxz + dyz)/2 − dz² is +0.02, with z along the axis of Vzz. These counts move charge from anions to cations, so they compare only between sites with like neighbours, and to about 0.03 electron. A positive imbalance makes Vzz more positive, but uneven p orbitals, which aren't counted, often outweigh it.", "At La, Mn and N, a coarser mesh of k-points may change the gradient by up to a quarter, or by 0.04 × 10²¹ V/m² where it is small."]}, "run_times": {"this_property": ["r²SCAN single point with electric field gradients, 2 runs (10 atoms, spin-polarised): 26 s (864 k-points) and 44 s (1,936 k-points) on 16 vCPUs (Intel Xeon).", "r²SCAN single point (10 atoms, 490 k-points, spin-polarised): 14 s on 16 vCPUs (AMD EPYC).", "Together these used 22 vCPU-minutes."]}}